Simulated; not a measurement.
{"formula": "La5Cu4AuAl15", "space_group": "I4mm", "property": "surface energy and work function", "of": {"face": "(1 0 1)", "terminations": ["Al, with Au at 0.11 Å beneath it as cut", "La, with Al at 0.21 Å, Al at 0.35 Å, Cu at 0.54 Å, Al at 0.64 Å, La at 0.85 Å, Al at 1.07 Å, Al at 1.20 Å, Cu at 1.39 Å, Al at 1.49 Å, La at 1.71 Å, Al at 1.94 Å, Al at 2.07 Å, Cu at 2.26 Å, Al at 2.36 Å, La at 2.57 Å, Al at 2.79 Å, Al at 2.92 Å and Cu at 3.11 Å beneath it as cut"]}, "method": {"name": "r²SCAN on a slab", "program": "dft", "known_error": "In our r²SCAN tests, work functions were 0.2 eV too low on average and up to 0.7 (37 faces of 16 crystals), and five elements' mean surface energies within 21% of measurement; compounds' are untested."}, "notes": ["The surface stress is rough: in our test on one face of a metal, it went from 0.8 to 1.9 N/m with the mesh and the thickness.", "The cut breaks 19.0 La–Al (3.20 to 3.59 Å), 13.0 Al–Al (2.71 to 3.05 Å), 6.9 La–Cu (3.37 Å), 3.5 Cu–Al (2.47 Å), 1.7 La–Au (3.39 Å) and 0.9 Au–Al (2.56 Å) bonds per nm², for the two new faces together.", "The slab's two sides differ, so its energy and stress are their means, and any pair of numbers is in the order of the terminations.", "The slab is bare and stoichiometric. A learned potential (PET-OMat) chose its cut and starting positions, from which r²SCAN relaxed it, with its middle held. A reconstruction may have been missed, and no other thickness was tried.", "The values leave out spin–orbit coupling."], "values": {"mean_surface_energy_J_per_m2": 1.39, "work_function_eV": [4.08, 3.53], "mean_tensile_surface_stress_averaged_over_directions_N_per_m": 1.3, "outer_atoms_move_out_from_slab_middle_A": [{"Al": -0.17}, {"La": -0.14}]}, "structure": {"cell": {"a": 4.307, "c": 53.507}, "sites": [["La", "2a", 0, 0, 0], ["La", "2a", 0, 0, 0.1988], ["La", "2a", 0, 0, 0.3971], ["La", "2a", 0, 0, 0.5996], ["La", "2a", 0, 0, 0.798], ["Cu", "2a", 0, 0, 0.0726], ["Cu", "2a", 0, 0, 0.2709], ["Cu", "2a", 0, 0, 0.6718], ["Cu", "2a", 0, 0, 0.87], ["Au", "2a", 0, 0, 0.472], ["Al", "2a", 0, 0, 0.118], ["Al", "2a", 0, 0, 0.3162], ["Al", "2a", 0, 0, 0.5191], ["Al", "2a", 0, 0, 0.7172], ["Al", "2a", 0, 0, 0.9154], ["Al", "4b", 0, 0.5, 0.0498], ["Al", "4b", 0, 0.5, 0.1491], ["Al", "4b", 0, 0.5, 0.2482], ["Al", "4b", 0, 0.5, 0.3473], ["Al", "4b", 0, 0.5, 0.4463]], "relaxed_in": "r²SCAN", "starting_structure": "a calculated one from the Materials Project", "slab": {"atoms": 75, "thickness_A": 12.9, "surface_cell": {"a": 4.31, "b": 26.93, "gamma": 94.6}}}, "ground_state": {"method": "r²SCAN", "program": "dft", "energy_above_hull_meV_per_atom": 2, "magnetic_order": "none"}, "notes_on_the_results": {"notes": ["Another cut of this face gives 1.39 J/m², as the mean of its two sides."]}, "run_times": {"this_property": ["The learned potential PET-OMat, first guess at the structure, which DFT may not use (25 atoms): 9 s on 4 vCPUs (AMD EPYC).", "The learned potential PET-OMat, screening and relaxations of candidate slabs, 4 runs: from 40 s (at most 112 atoms, 1 face) to 2.7 min (at most 112 atoms, 12 faces) on 16 vCPUs (Intel Xeon), summing to 5.2 min.", "r²SCAN relaxation in a fixed cell, 5 runs (cell with vacuum): from 25 s (25 atoms, 81 k-points, 4 steps) to 8.9 min (100 atoms, 12 k-points, 6 steps) on 16 vCPUs (Intel Xeon), summing to 22 min.", "r²SCAN single point, 8 runs: from 29 s (25 atoms, 169 k-points, cell with vacuum) to 8.4 min (75 atoms, 39 k-points, cell with vacuum) on 16 vCPUs (Intel Xeon), summing to 33 min.", "Together these used 16 vCPU-hours.", "These runs were for 5 cuts of its faces together."]}}